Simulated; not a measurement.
{"formula": "BaRuIrO6", "space_group": "P312", "property": "orbital make-up of the electronic states", "method": {"name": "r²SCAN, with Löwdin's projections of the states", "program": "our DFT code", "known_error": "In our tests on 61 crystals, our DFT code and VASP agreed within 0.05 eV on a centre and 1 point on a share nine times in ten, but another choice of orbitals often changes a share by 10 to 60% of itself, and typically moves a centre by 0.1 eV, or by 0.3 for an early metal's d and 0.7 for a metal's p."}, "notes": ["Our DFT code projects the states on free atoms' orbitals, made orthogonal by Löwdin's method, and our own script averages over energy, so counts and shares are approximate.", "A shell's centre is the mean energy of the middle 80% of its filled states, over all its element's atoms, and its marks are the means around their 10% and 90% points. Its count includes its share of the bonds, so a formally empty shell has one too.", "What a shell has below the lowest energy that is counted, as in the 2s bands of N, O and F, is left out, so its count can be short.", "Energies are from the valence-band top, and states are counted down to −12 eV, or −17 for Ba 5p. A shell may have gaps between its marks, so its centre is a mean and needn't be a level. Weight in a distant band can pull a mark far out, and the centre too.", "The shares of the highest filled and the lowest empty state are means over any states that are degenerate with them. Those within 0.3 eV can differ, since a flatter band nearby can outweigh that state.", "The rest of the states lies in shells that aren't named, such as most elements' outer s, or in no orbital, as between the atoms. Most metals' empty p shells aren't projected on, so their neighbours' counts and shares take in part of that weight.", "The empty d shell of Ba is projected on for the shares, and not for the counts.", "The d shell of Ba is wide enough to take in part of the neighbours' states, so its weight in the filled states can be too high.", "These states are calculated without spin–orbit coupling, which would split Ba 5p and Ir 5d, and could mix or swap the make-up of the band edges.", "The remaining notes are on the crystal's structure and ground state.", "The ground state's two gaps alone don't show whether spin–orbit coupling has inverted the bands.", "With spin–orbit coupling a gap in r²SCAN is usually too narrow, unless the bands are inverted, so it needn't be nearer the real one than the gap without.", "The magnetic orders were compared without spin–orbit coupling, which is strong on Ru and Ir, and can change which is lowest.", "r²SCAN can choose the wrong magnetic order, or give one to a crystal that really has none."], "caution": "The crystal's structure or ground state is in some doubt; see the notes after the results.", "values": {"filled_shells": {"Ba 5p": {"electrons_per_atom": 5.9, "centre_eV": -11.58, "lower_mark_eV": -11.6, "upper_mark_eV": -10.5}, "Ru 4d": {"electrons_per_atom": 5.6, "centre_eV": -4.35, "lower_mark_eV": -7.1, "upper_mark_eV": -0.7}, "Ir 5d": {"electrons_per_atom": 6.4, "centre_eV": -4.19, "lower_mark_eV": -7.1, "upper_mark_eV": -0.3}, "O 2p": {"electrons_per_atom": 4.9, "centre_eV": -3.94, "lower_mark_eV": -6.8, "upper_mark_eV": -1.4}}, "shares_within_0.3_eV_of_the_valence_band_top_percent": {"O 2p": 45, "Ir 5d": 44, "Ru 4d": 7, "Ba 5d": 1, "the rest": 3}, "shares_within_0.3_eV_of_the_conduction_band_bottom_percent": {"O 2p": 39, "Ir 5d": 33, "Ru 4d": 24, "Ba 5d": 2, "the rest": 3}, "shares_of_the_highest_filled_state_percent": {"O 2p": 46, "Ir 5d": 45, "Ru 4d": 7, "the rest": 2}, "shares_of_the_lowest_empty_state_percent": {"Ir 5d": 55, "O 2p": 38, "Ru 4d": 3, "Ba 5d": 3, "the rest": 2}}, "structure": {"cell": {"a": 5.289, "c": 5.586}, "sites": [["Ba", "1a", 0, 0, 0], ["Ru", "1d", "1/3", "2/3", 0.5], ["Ir", "1f", "2/3", "1/3", 0.5], ["O", "6l", 0.0018, 0.3897, 0.6896]], "relaxed_in": "r²SCAN", "starting_structure": "a calculated one from the Alexandria database"}, "ground_state": {"method": "r²SCAN", "program": "our DFT code", "energy_above_hull_meV_per_atom": 14, "magnetic_order": "antiferromagnetic"}, "notes_on_the_results": {"notes": ["The highest energy at which Ba 5p holds most of the states is −11.40 eV, and the next band begins 4.00 eV above that.", "The remaining notes are on the crystal's structure and ground state.", "Without a U, the gap in r²SCAN of a compound with moments on an open d shell can be several times too narrow."]}, "run_times": {"this_property": ["Our DFT code, r²SCAN single point with density of states, 2 runs (18 atoms, 147 k-points, 720-point k-mesh for the density of states, spin-polarised): 38 to 50 s each on 16 vCPUs (AMD EPYC).", "Of these, the runs added for the analysis of the shells (methods run: r²SCAN) used 13 vCPU-minutes.", "Of these, the runs added for the analysis of the band edges (methods run: r²SCAN) used 10 vCPU-minutes.", "A calculation may also rest on runs that weren't added for it."]}}